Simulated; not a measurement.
{"formula": "MgNi2In", "space_group": "P4/mmm", "property": "electric field gradients and quadrupole couplings", "method": {"name": "r²SCAN", "program": "our DFT code", "known_error": "In our tests on 74 crystals, 83 quadrupole couplings of various elements lay typically 10% from the measured ones, and within 25% four times in five, though small ones can be far off."}, "notes": ["The gradients are for atoms at rest. Vzz is the tensor's principal value of largest size. A coupling is the size of eQVzz/h, for the isotope's tabulated quadrupole moment Q (Stone, IAEA, INDC(NDS)-0833, 2021).", "Spin–orbit coupling is left out, which can move the gradients at and beside In. In our tests it moved some heavy elements' by next to nothing, and Bi's in Bi₂Se₃ by over half.", "The gradient at Ni is less sure than the known error says. In our repeats of gradients over 0.3 × 10²¹ V/m² that passed our other checks, our DFT code's and VASP's sizes differed by over a quarter at 17 of 48 sites of Ni and 12 of 44 of Ir, against 4% of all others."], "caution": "Some of these results are doubtful; see the notes after them.", "structure": {"cell": {"a": 4.239, "c": 3.199}, "sites": [["Mg", "1a", 0, 0, 0], ["Ni", "2e", 0, 0.5, 0.5], ["In", "1c", 0.5, 0.5, 0]], "relaxed_in": "r²SCAN", "starting_structure": "a calculated one from the Open Quantum Materials Database"}, "values": {"sites": {"Mg": {"Vzz_1e21_V_per_m2": -0.54, "asymmetry": 0.0, "isotope": "25Mg", "quadrupole_coupling_size_MHz": 2.61, "highest_NQR_line_MHz": 0.783}, "Ni": {"Vzz_1e21_V_per_m2": 0.45, "asymmetry": 0.79, "isotope": "61Ni", "quadrupole_coupling_size_MHz": 1.78, "highest_NQR_line_MHz": 0.979}, "In": {"Vzz_1e21_V_per_m2": 4.26, "asymmetry": 0.0, "Vzz_axis": "along c", "isotope": "115In", "quadrupole_coupling_size_MHz": 79.6, "highest_NQR_line_MHz": 13.3}}}, "ground_state": {"method": "r²SCAN", "program": "our DFT code", "energy_above_hull_meV_per_atom": 39, "magnetic_order": "none", "kind_of_order_is_decided_in_this_method": false}, "notes_on_the_results": {"notes": ["By Löwdin's projections, In's p orbital along the axis of Vzz holds 0.82 electrons, and the two across it 1.03 each on average. These counts move charge from anions to cations, so they compare only between sites with like neighbours, and to about 0.03 electron. In our tests such counts followed large changes of a gradient, but not always those of about 10%.", "At Mg and Ni, a coarser mesh of k-points may change the gradient by up to a quarter, or by 0.04 × 10²¹ V/m² where it is small.", "The remaining notes are on the crystal's structure and ground state.", "Another structure of this formula, one from the Materials Project in space group Fm-3m, lies 24 meV per atom below the crystal.", "The magnetic order is undecided, since the lowest states are too close to rank with confidence."]}, "run_times": {"this_property": ["Our DFT code, r²SCAN single point with electric field gradients (4 atoms, 16,900 k-points): 18 s on 16 vCPUs (AMD EPYC).", "Our DFT code, r²SCAN single point with electric field gradients (4 atoms, 6,664 k-points): 39 s on 4 vCPUs (Intel Xeon).", "Our DFT code, r²SCAN single point (4 atoms, 3,388 k-points): 30 s on 4 vCPUs (Intel Xeon).", "Together these used 9.4 vCPU-minutes."]}}